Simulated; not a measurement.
{"material": "an amorphous solid of 5.0% Li₂O, 95.0% GeO₂ by moles", "nominal_atomic_percent": {"Ge": 31.67, "Li": 3.33, "O": 65.0}, "how_its_cells_were_made": "The learned potential PET-MAD-S 1.6 cooled 6 melts of about 100 atoms (starting temperature 3500 to 4000 K) at 97 to 110 K/ps, with its pressure corrected to DFT's, to 45% of their starting temperature, and then to 300 K in a few ps. VASP, in r²SCAN+rVV10 without spin, then relaxed each glass's atoms and volume at 0 K. Springs kept the hot anions from pairing. So fast a quench leaves more disorder than a real glass has, and the composition may really crystallise or unmix.", "cell": "Number 4 of 6. One cell's values scatter about the glass's.", "atoms_in_the_cell": {"Ge": 32, "Li": 4, "O": 66}, "structure": {"method": "A learned potential's quench, last relaxed in r²SCAN+rVV10 by our DFT code.", "cubic_cell_side_angstrom": 11.3, "positions_angstrom": {"Ge": [[0.3, 0.03, 5.4], [3.67, 1.35, 0.23], [9.38, 1.75, 3.95], [4.24, 7.01, 4.72], [0.41, 3.59, 4.55], [1.99, 5.69, 6.38], [4.85, 10.19, 1.75], [7.13, 5.55, 5.02], [2.89, 0.95, 6.49], [0.47, 9.95, 8.36], [6.55, 2.51, 4.51], [9.57, 2.15, 9.73], [6.24, 9.35, 7.57], [3.83, 5.63, 8.93], [9.16, 1.6, 1.18], [0.95, 6.91, 9.07], [10.83, 6.06, 0.53], [3.61, 7.44, 1.69], [6.96, 6.35, 7.92], [5.48, 3.51, 10.18], [4.13, 10.87, 8.92], [7.89, 9.88, 1.06], [0.79, 0.87, 2.61], [8.49, 7.2, 2.51], [9.49, 5.15, 9.33], [4.25, 3.46, 2.58], [8.85, 10.2, 9.38], [5.45, 2.13, 7.51], [4.89, 10.11, 5.02], [0.86, 1.23, 10.5], [1.6, 5.28, 2.46], [5.92, 5.67, 0.97]], "Li": [[0.2, 3.57, 7.86], [8.25, 4.1, 0.81], [2.06, 9.71, 10.89], [7.01, 1.05, 10.66]], "O": [[3.47, 9.14, 1.33], [10.06, 9.51, 8.38], [5.42, 5.86, 5.25], [6.18, 9.63, 0.73], [7.24, 9.77, 8.92], [9.57, 5.05, 11.1], [3.74, 10.93, 10.6], [5.47, 6.27, 8.84], [4.92, 2.46, 3.85], [9.03, 2.87, 2.37], [5.63, 4.48, 2.21], [8.29, 6.39, 9.05], [11.3, 2.13, 9.14], [8.08, 6.74, 4.14], [8.41, 8.95, 2.44], [3.39, 2.84, 1.23], [4.3, 0.51, 1.69], [2.71, 11.26, 7.95], [5.47, 10.03, 3.39], [3.93, 4.24, 9.99], [7.38, 6.53, 1.33], [6.22, 10.38, 6.15], [0.64, 10.13, 6.61], [9.13, 3.55, 8.7], [0.4, 5.13, 3.72], [2.61, 6.45, 4.94], [1.28, 1.41, 6.01], [4.24, 8.56, 5.53], [4.68, 7.25, 3.05], [7.36, 4.03, 4.24], [3.8, 2.38, 6.94], [1.09, 6.88, 7.24], [1.11, 4.14, 6.1], [3.7, 0.06, 5.22], [8.34, 2.48, 11.07], [1.08, 10.95, 3.84], [10.1, 6.75, 1.97], [6.55, 2.12, 6.2], [1.99, 6.95, 2.03], [8.96, 9.54, 11.01], [6.83, 7.82, 6.99], [5.45, 0.64, 8.44], [7.67, 1.29, 3.98], [6.13, 3.34, 8.56], [10.53, 1.53, 0.0], [7.6, 5.28, 6.68], [4.67, 9.3, 8.37], [0.08, 7.24, 10.68], [0.73, 4.84, 1.0], [3.4, 5.18, 7.3], [11.14, 5.39, 8.81], [0.67, 10.89, 9.88], [9.95, 0.48, 5.16], [2.53, 6.45, 9.72], [10.1, 3.07, 4.9], [7.92, 0.33, 1.14], [8.72, 0.65, 9.25], [2.46, 1.9, 10.31], [1.47, 0.61, 1.03], [10.27, 0.77, 2.54], [3.05, 4.6, 3.15], [1.12, 2.47, 3.34], [4.53, 6.59, 0.46], [5.31, 1.93, 10.9], [1.42, 8.67, 9.02], [6.57, 4.62, 11.01]]}}, "density": {"method": "The volume that VASP's r²SCAN+rVV10 gave after the learned potential's quench.", "known_error": "It was 4% from the measured density (root mean square) in 45 oxide glasses and dense films.", "g_per_cm3": 3.92}, "thermal_conductivity": {"method": "Calculated by the harmonic theory of Allen and Feldman, in r²SCAN+rVV10 without spin, by our plane-wave PAW DFT code. That relaxed the cell's atoms again at its volume, to 0.003 eV/Å, and found its force constants by perturbation theory, at 500 eV and Γ. They were interpolated to 4×4×4 wavevectors, with the long-ranged forces of the Born charges. A mode's diffusivity sums its couplings to the others by the heat flux, and we gave that sum's delta function a Gaussian's standard deviation of 1.1 meV, which is four spacings of the lower half of the modes. The modes have Bose–Einstein statistics, and the structure is frozen at every temperature. Anharmonicity, the long free paths of sound waves, any electrons' heat and a film's interfaces are left out.", "known_error": "It usually reads low, and it failed its check on films. For about 55 bulk oxide glasses at room temperature, it gave a median 0.8 of the measured value, and 0.65 to 1.1 for eight in ten. About a quarter of those were measured as diffusivities, which we multiplied by our own heat capacities. For 19 oxide and nitride films the median was 0.8 too, but that range was 0.5 to 1.6, and it predicted the changes between one laboratory's films no better than assuming none. In–Zn and In–Ga–Zn oxides read 0.45 to 0.75, and no oxide of Hf or Zr could be checked. Other temperatures are nearly unchecked, and the cold values can be much lower still, as Si₃N₄'s was at 100 K.", "at_300_k_w_per_m_k": 0.608, "along_x_y_and_z_at_300_k_w_per_m_k": [0.603, 0.577, 0.642], "by_temperature_w_per_m_k": {"100 K": 0.367, "150 K": 0.47, "200 K": 0.533, "250 K": 0.576, "300 K": 0.608, "400 K": 0.649, "500 K": 0.673, "600 K": 0.688}}, "dielectric_response": {"method": "Perturbation theory in r²SCAN+rVV10 by our DFT code, on a shifted 2×2×2 mesh, with the ions' part from the harmonic modes at Γ. One soft mode can dominate that part in a cell.", "known_error": "These weren't themselves checked against measurements. In 356 oxide cells both constants were a median 2% above those of a method in VASP, whose static constant erred by about 25% against measured oxides. That one was 1.6 to 1.8 times too high for five of nine films with much La or Zr, and only 0.4 to 0.6 of the four highest measured constants, those of Nb₂O₅, SrTa₂O₆, LaLuO₃ and a bismuth borate.", "electronic_dielectric_constant": 2.83, "static_dielectric_constant": 6.85, "mean_born_charges_e": {"Ge": 3.35, "Li": 1.12, "O": -1.69}}, "run_times": ["r²SCAN+rVV10 relaxation, perturbation theory with a field and Allen–Feldman sums in our DFT code (102 atoms): 604 s on 16 vCPUs (AMD EPYC)."]}